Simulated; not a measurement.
{"molecule": "AlCl(OH)2", "what": "The cross section and rate for the ionisation of chlorodihydroxoaluminium by electrons, with its polarisability, in the gas", "formula": "H2AlClO2", "ligands": {"OH": "hydroxo"}, "about": "Each species is calculated as one molecule in vacuum, in its lowest form found. Molecules are chosen to fill series, and some have never been made.", "series": ["The ions of MCl(OH)2, in the gas", "The ions of Al(OH)2X, in the gas", "The ions of AlClX2, in the gas", "The ions of AlCl₃₋ₙ(OH)ₙ, in the gas", "The ions of AlCl(OH)ₙ, in the gas"], "method": {"structure": "The lowest form found of the neutral, a singlet, from starts that the learned potential OrbMol-v2 proposed. It was relaxed in ωB97X-D3(BJ), in PySCF.", "cross_section": "The binary-encounter-Bethe (BEB) model of Kim and Rudd (Phys. Rev. A 50, 3954), a formula with no fitted constant, on the binding and kinetic energies of Hartree–Fock orbitals from PySCF 2.15.1. Those are in def2-TZVP. The level with the largest share (73%) of the orbital that ωB97X-D3(BJ)'s ion lacks is moved to ωB97M-V's vertical ionisation energy, as is any that lies above that, and the others keep Hartree–Fock's energies, which are often too deep. The rates depend strongly on those levels, so they're rougher than the peak. It's the total over all the ions that a collision gives, but leaves out excitation followed by autoionisation. Orbitals of like energies are listed together. Atoms beyond Ne have that basis uncontracted, and SBKJC core potentials, after Huo and Kim (Chem. Phys. Lett. 319, 576). Ionisation from those cores is left out.", "on_G₀W₀'s_levels": "The same sum, on ωB97X-D3(BJ)'s orbitals in that basis, with their binding energies from PySCF's G₀W₀ (density-fitted, by analytic continuation), and with no level moved. Each estimates a band of the photoelectron spectrum, without spin–orbit coupling, though beyond about 20 eV a real band often breaks up into satellites. Levels that DFT puts deeper than 40 eV only keep DFT's energies, and are marked so. A level's make-up is Löwdin's, in the free atoms' orbitals.", "dipole_and_polarisability": "ωB97M-V without its VV10 term, in PySCF, with all electrons in x2c-TZVPPall and diffuse functions. The polarisability is the electronic part alone, from the dipole in small static fields."}, "checks_against_measurements": ["On 13 measured peak cross sections of main-group molecules (etchants, CO2 and halides of Si, Ga, Ge and Sn), BEB on Hartree–Fock's levels is off by a mean of 1.54 Å² (20.6%), and it misses the limits that were set beforehand (20% in values, 50% in their differences, and 85% of those with the right sign). Its mean signed error is -9.8%, and its largest is 3.71 Å². Its differences between related molecules are 38% off, and 10 of the 11 that are clearly not zero have the right sign. On those 13, BEB on G₀W₀'s levels is off by 22.7%, and misses the limits too. On 7 more (alcohols, oxides of nitrogen and C2H2), which are too few to judge, the two are off by 12.5% and 20.6%, or 16.1% and 19.5% with a rough value for SiMe4.", "The rates, and the cross sections away from the peak, aren't checked.", "On 240 measured photoelectron bands up to 20 eV, of 50 small closed-shell molecules with no metal (matched in order), G₀W₀ is off by a mean of 0.24 eV (1.6%) and at most 1.0 eV, which passes the limit of 3% that was set beforehand. On 58 measured first bands of closed shells, many with heavy atoms, G₀W₀ is off by a mean of 0.15 eV (1.3%) and at most 0.5 eV, which passes the limit of 3% that was set beforehand. Radicals' aren't checked.", "On 16 measured polarisabilities (of hydrides, halides, three metallocenes and OsO4), ωB97M-V is off by a mean of 0.31 Å³ (3.6%), which passes the limit of 6% that was set beforehand, as do its trends. It had no case like this one, so this counts as unchecked."], "vertical_ionisation_energy_eV": {"ωB97M-V": 11.97, "PBE0-D3(BJ)": 11.49, "r²SCAN-D4": 11.13, "B2GP-PLYP-D3(BJ)": 12.0, "CCSD(T)": 12.1}, "Hartree–Fock_orbitals_[binding_eV,kinetic_eV,electrons]": [[12.7, 25.2, 2, "moved to the ionisation energy"], [12.8, 24.3, 2], [13.7, 58.0, 2], [14.1, 37.9, 2], [14.3, 51.6, 2], [14.6, 58.4, 2], [15.4, 41.0, 2], [18.6, 50.8, 2], [19.3, 46.6, 2], [29.4, 14.4, 2], [35.9, 72.1, 4], [559.2, 794.4, 4]], "BEB_cross_section_Å²": {"12 eV": 0.00316, "15 eV": 0.627, "20 eV": 2.53, "30 eV": 5.39, "50 eV": 7.93, "70 eV": 8.63, "100 eV": 8.59, "200 eV": 7.02, "500 eV": 4.22, "1000 eV": 2.58}, "its_peak": {"eV": 82, "Å²": 8.7}, "BEB_rate_coefficient_for_Maxwellian_electrons_m³_per_s": {"kT = 2 eV": {"value": 8.7e-17, "with_the_methods'_highest_and_lowest_ionisation_energies": [8.4e-17, 1.1e-16]}, "kT = 3 eV": {"value": 1e-15, "with_the_methods'_highest_and_lowest_ionisation_energies": [9.9e-16, 1.2e-15]}, "kT = 5 eV": {"value": 8.5e-15, "with_the_methods'_highest_and_lowest_ionisation_energies": [8.4e-15, 9.3e-15]}, "kT = 10 eV": {"value": 5.2e-14, "with_the_methods'_highest_and_lowest_ionisation_energies": [5.2e-14, 5.5e-14]}}, "on_G₀W₀'s_levels": {"G₀W₀_levels_[binding_eV,kinetic_eV,electrons,make-up]": [[12.2, 31.3, 4, "78% Cl 3p, 20% O 2p"], [12.4, 58.4, 2, "97% O 2p"], [13.1, 46.7, 4, "66% O 2p, 23% Cl 3p"], [13.2, 55.1, 2, "82% O 2p"], [14.4, 31.1, 2, "60% Cl 3p, 24% O 2p"], [17.5, 52.3, 2, "74% O 2p"], [18.2, 46.5, 2, "71% O 2p"], [25.1, 14.6, 2, "85% Cl 3s"], [31.2, 72.6, 4, "74% O 2s"], [522.8, 793.9, 4, "100% O 1s", "DFT's"]], "BEB_cross_section_Å²": {"15 eV": 0.933, "20 eV": 3.07, "30 eV": 6.16, "50 eV": 8.89, "70 eV": 9.6, "100 eV": 9.49, "200 eV": 7.71, "500 eV": 4.61, "1000 eV": 2.81}, "its_peak": {"eV": 80, "Å²": 9.65}, "BEB_rate_coefficient_for_Maxwellian_electrons_m³_per_s": {"kT = 2 eV": 1.2e-16, "kT = 3 eV": 1.3e-15, "kT = 5 eV": 1e-14, "kT = 10 eV": 6e-14}, "agreement": "Its first level, at 12.16 eV, is 2% above ωB97M-V's vertical ionisation energy without its spin–orbit shift. Its peak is 11% above that on Hartree–Fock's levels, and its rate at kT = 3 eV is 27% above theirs."}, "in_ωB97M-V": {"dipole_moment_D": 1.7, "mean_polarisability_Å³": 6.61}, "atoms_in_ωB97X-D3(BJ)_Å": "Al 0.000 0.000 0.000; Cl 0.519 1.190 -1.627; O 0.854 0.092 1.453; H 1.594 0.681 1.596; O -1.299 -1.059 -0.166; H -1.590 -1.637 0.539", "run_times": ["ωB97X-D3(BJ) relaxations of a neutral species, with its vibrations, and its single points in four functionals and with spin–orbit coupling, and its ions at that structure, its Hartree–Fock orbitals and its dipole in small fields, in PySCF (6 atoms): 217 s on 4 vCPUs (AMD EPYC).", "ωB97X-D3(BJ) single points of a neutral and its cation, with the neutral's Hartree–Fock orbitals and G0W0 levels, in PySCF (6 atoms): 52 s on 4 vCPUs (AMD EPYC)."]}